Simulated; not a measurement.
{"formula": "La4ON3", "space_group": "Pm-3m", "property": "relaxed structure and formation energy", "method": {"name": "r²SCAN", "program": "dft", "known_error": "On compounds other than oxides and halides in our tests, it missed measured formation enthalpies by 0.06 eV per atom and volumes by 1.6% on average. Its competing phases and elements may have used any of our builds. Put on one zero, their energies agreed within 0.13 meV per atom in nine of ten, but about one magnetic run in fifty ended in another state."}, "notes": ["A learned potential took the relaxation's first steps, and DFT finished it. No distortion of lower symmetry was looked for, except any that an order of spins or orbitals brings, so the crystal may be unstable against one.", "The hull is built from a list of measured and predicted phases of these elements, in the same method. Most of those were relaxed by a learned potential and then loosely by DFT, which in a few left the potential's cell as it was.", "The states at the Fermi level are averaged over about 0.1 eV.", "A label such as La1 counts that element's sites, in the structure's order.", "The formation energy is relative to double hcp La, O₂ molecules and N₂ molecules."], "structure": {"cell": {"a": 5.26}, "sites": [["La", "1a", 0, 0, 0], ["La", "3c", 0, 0.5, 0.5], ["O", "1b", 0.5, 0.5, 0.5], ["N", "3d", 0.5, 0, 0]], "relaxed_in": "r²SCAN", "before_relaxation": {"source": "a calculated one from the Open Quantum Materials Database", "space_group": "Pm-3m", "cell": {"a": 5.24}, "sites": [["La", "1a", 0, 0, 0], ["La", "3c", 0, 0.5, 0.5], ["O", "1b", 0.5, 0.5, 0.5], ["N", "3d", 0.5, 0, 0]]}}, "values": {"formation_energy_eV_per_atom": -1.961, "energy_above_hull_meV_per_atom": 13, "cohesive_energy_eV_per_atom": 6.08, "band_gap_eV": 0.0, "states_at_fermi_level_per_eV_per_atom": 0.2, "unenhanced_sommerfeld_coefficient_mJ_per_K2_per_mol_of_atoms": 0.47, "density_g_per_cm3": 7.0, "volume_Å3_per_atom": 18.19, "magnetic_order": "none", "dimensions_of_bonding": 3, "is_polar": false, "nearest_neighbours_Å": {"La–N": 2.63, "La–O": 2.63}, "neighbours": {"La1": "6 N at 2.63 Å [LaN₆ octahedron]", "La2": "2 O at 2.63 Å and 4 N at 2.63 Å [LaO₂N₄ octahedron]", "O": "6 La at 2.63 Å", "N": "6 La at 2.63 Å"}, "shortest_distances_of_other_pairs_Å": {"La–La": 3.72}, "lowest_mixture_of_other_formulas": [{"formula": "La3ON2", "space_group": "Immm", "share_of_atoms": 0.5, "formation_energy_eV_per_atom": -2.111, "structure_is_from": "Alexandria"}, {"formula": "La6ON5", "space_group": "C2/m", "share_of_atoms": 0.5, "formation_energy_eV_per_atom": -1.834, "structure_is_from": "Alexandria"}], "energy_above_that_mixture_meV_per_atom": 12}, "notes_on_the_results": {"notes": ["Through its 6 N, La1 shares edges with 12 La, and corners with 6 La (La–N–La 180°). Through its 2 O and 4 N, La2 shares edges with 12 La, and corners with 6 La (La–O/N–La 180°).", "The crystal lies 13 meV per atom above another structure of this formula, one from Alexandria in space group Cmmm. That structure has a formation energy of −1.973 eV per atom and 18.2 Å³ per atom, and is listed with 8 atoms in its primitive cell. On its own mesh of k-points, that structure's gap is zero in r²SCAN.", "No lower state came from starting with parallel spins."]}, "run_times": {"relaxation_and_ground_state": ["The learned potential PET-MAD, first guess at the structure, which DFT may not use (8 atoms): 13 s on 4 vCPUs (AMD EPYC).", "r²SCAN single point, 5 runs (8 atoms): from 5 s (256 k-points, light settings) to 11 s (686 k-points) on 4 vCPUs (AMD EPYC), summing to 41 s.", "r²SCAN relaxation (8 atoms, 256 k-points, 5 steps): 12 s on 4 vCPUs (AMD EPYC).", "r²SCAN single point with band energies (8 atoms, 500 k-points, bands at 78 k-points): 15 s on 4 vCPUs (AMD EPYC).", "Together these used 5.4 vCPU-minutes."]}}